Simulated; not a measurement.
{"material": "amorphous Al₄₆Si₄₄Ti₁₀ oxide", "family": "silicate, aluminate and oxynitride glasses", "design": {"Al": 46, "Mg": 0, "Sr": 0, "La": 0, "Y": 0, "Sc": 0, "Ta": 0, "Ti": 10, "nitrogen": 0}, "nominal_atomic_percent": {"Al": 16.61, "Si": 15.88, "Ti": 3.61, "O": 63.9}, "method": "A learned potential (a NEP fitted to r²SCAN) cooled 16 melts of about 398 atoms from 3600 K at 7 K/ps in LAMMPS. Anions were kept from pairing in the melts, and any percentage of N in the name is of the anions. The densities and neighbours are the potential's, at 300 K, over the 16 that stayed amorphous. The mean coordination counts the anions around a cation, which lie within 2.4 Å of Al, 2.1 Å of Si and 2.55 Å of Ti. The neighbours are counted in the same way. The rest are means over small cells, which the potential quenched faster. r²SCAN in the DFT code relaxed the atoms without spin, in a cell whose volume the potential had set, and HSE06 was run on the result. A gap lies between a cell's highest filled and lowest empty levels at Γ, so tail and defect states count. The formation energy is from the elements' crystals and O₂ and N₂ molecules, with no correction. The quench is many orders of magnitude faster than any real melt's, and the glass has no hydrogen or pores, so a deposited film may be denser or lighter. This composition may crystallise or unmix when it is really melted.", "check_against_measurements": {"summary": "This method's density was compared with 56 measurements on bulk silicate, aluminate and oxynitride glasses, of which 23 were new after the potential's last refit. It was 4% low on average and 11% low at worst, in the only glass with Ta, and a change between two glasses was off by 3.7% (root mean square). Only one glass had Ti, and every one with nitrogen also had Mg, Sr, Sc, Y or La. The number density is the same quantity over the known mean mass, so it has the same errors. No deposited film was compared, and nor was any gap, formation energy or coordination number.", "properties": {"density": {"bar": "met", "least_change_taken_as_resolved": "8%"}, "number density": {"bar": "met", "least_change_taken_as_resolved": "8%"}}}, "density_g_per_cm3": {"mean": 2.532, "standard_error": 0.012}, "atoms_per_nm3": {"mean": 72.99, "standard_error": 0.338}, "mean_coordination": {"mean": 4.208, "standard_error": 0.009}, "formation_energy_ev_per_atom": {"mean": -3.007, "standard_error": 0.007}, "r2scan_gap_ev": {"mean": 3.202, "standard_error": 0.29}, "hse06_gap_ev": {"mean": 4.553, "standard_error": 0.295}, "each_glass_density_g_per_cm3": [2.61, 2.567, 2.427, 2.518, 2.579, 2.56, 2.497, 2.457, 2.585, 2.511, 2.528, 2.57, 2.544, 2.506, 2.53, 2.529], "neighbours": {"Al": {"O": {"number": 4.263, "distance_angstrom": 1.806}}, "Si": {"O": {"number": 4.005, "distance_angstrom": 1.629}}, "Ti": {"O": {"number": 4.848, "distance_angstrom": 1.935}}}, "small_cells": {"asked": 6, "relaxed": 6, "with_hse06": 6, "whose_relaxation_ended_early": 0, "with_crystalline_order": 0}, "run_times": ["a learned potential's quench at 7 K/ps in LAMMPS, 4 melts to a run, 4 runs (399 atoms): 3,290 to 4,289 s each on 4 vCPUs (AMD EPYC).", "a learned potential's quench of 6 small cells in LAMMPS (83 atoms): 273 s on 4 vCPUs (AMD EPYC).", "r²SCAN relaxation, 6 runs (78 to 83 atoms): 34 to 108 s each on 16 vCPUs (Intel Xeon).", "r²SCAN single point, 6 runs (78 to 83 atoms): 7 to 18 s each on 16 vCPUs (Intel Xeon).", "HSE06 single point, 6 runs (78 to 83 atoms): 26 to 40 s each on 16 vCPUs (Intel Xeon)."]}